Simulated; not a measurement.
{"material": "amorphous Ge₁₄Si₆Te₆₁Se₁₉", "family": "selector and phase-change alloys", "design": {"base": "Te", "second": "Si", "second_percent": 6, "third": "Se", "third_percent": 19, "fourth": "Ge", "fourth_percent": 14}, "nominal_atomic_percent": {"Ge": 14.0, "Se": 19.0, "Si": 6.0, "Te": 61.0}, "method": "One cell of this glass, which learned potentials quenched from the melt and DFT then relaxed. One cell's values scatter about the glass's. The melts were cooled under a load, which was chosen to bring six trial glasses near their measured densities. So fast a quench leaves more disorder than a real glass has, and the composition may really crystallise or unmix. VASP then calculated the cells in r²SCAN+rVV10 at one k-point, without spin. A cell counts as relaxed if no force is over 0.15 eV/Å. A learned potential proposes how the ions follow a strain or a field, and directions in which it slides are pinned. That can leave one cell's modulus a fifth too high. The moduli are Voigt's averages, an upper bound. Neighbours are counted within 0.4 Å of the sum of their covalent radii but not across four-membered rings, and their means are over the atoms. The mean bond length averages each kind of bond's median. The formation energy is from the elements' crystals and molecules, whose runs had their own cutoff and k-meshes, with no correction. The electrons' responses are plain r²SCAN's. The spectrum is of independent electrons on a finer mesh, with the empty bands raised by HSE06's shift. Tauc's line is fitted where α is 100,000 to 400,000 per cm. The index is at 1550 nm, from that spectrum alone. The index leaves out the defects' absorption, below the Tauc gap or under 0.25 eV in r²SCAN. A nearly gapless cell's index can be a fifth from the others'.", "check_against_measurements": {"summary": "Against measurements on chalcogenide films and glasses, this method's mean error, and its root-mean-square error in a change, were: density 3% low and 4% (32 cases, and 1 with no value); Young's modulus 14% low and 20% (32 cases); index 7% high and 11% (18 cases); dielectric constant κ 4% high and 24% (8 cases, and 2 with no value); Tauc gap 22% low and 29% (27 cases). Over amorphous materials of all sorts, they were 1% high and 2% for 50 bond lengths, and 1% high and 13% for 53 coordination numbers. Between like materials the Tauc gap did no better than predicting no change. There were too few cases to judge dielectric constant κ. No formation energy or thermal conductivity was compared.", "properties": {"density": {"bar": "met", "least_change_taken_as_resolved": "10%"}, "Young's modulus": {"bar": "missed, with an error in a change of 20%, against a bar of 13% and 44% for predicting no change", "least_change_taken_as_resolved": "22%"}, "refractive index": {"bar": "missed, with an error in a change of 11%, against a bar of 3.5% and 22% for predicting no change", "least_change_taken_as_resolved": "13%"}, "mean bond length": {"bar": "missed, with an error in a change of 2.7% among films, against a bar of 2% and 22% for predicting no change", "least_change_taken_as_resolved": "4%"}, "mean coordination number": {"bar": "missed, with an error in a change of 13% (15% among films), against a bar of 10% and 69% for predicting no change", "least_change_taken_as_resolved": "17%"}}, "failed": {"Tauc gap, between like materials": "an error in a change of 29%, against a bar of 9% and 24% for predicting no change"}}, "atoms_in_the_cell": {"Ge": 14, "Se": 19, "Si": 6, "Te": 61}, "density_g_per_cm3": 5.055, "youngs_modulus_gpa": 17.915, "mean_coordination": 2.56, "mean_bond_length_angstrom": 2.641, "formation_energy_ev_per_atom": -0.021, "refractive_index": 3.949, "tauc_gap_ev": 0.831, "bulk_modulus_gpa": 15.576, "shear_modulus_gpa": 6.847, "hse06_gap_between_levels_at_gamma_ev": 0.838, "failures": ["It gave no response to a field. The electrons didn't reach self-consistency."], "structure_from_the_learned_potential": {"cubic_cell_side_angstrom": 15.03, "positions_angstrom": {"Ge": [[10.337, 3.962, 13.396], [0.087, 13.258, 4.605], [1.411, 1.608, 10.539], [8.401, 1.372, 0.114], [0.822, 10.017, 5.295], [12.283, 6.155, 0.675], [3.647, 5.882, 1.848], [7.318, 6.039, 12.515], [4.298, 4.794, 6.604], [14.46, 13.868, 14.969], [5.487, 2.958, 13.94], [7.862, 5.551, 7.733], [6.045, 6.69, 14.611], [7.841, 8.332, 10.264]], "Se": [[7.213, 3.319, 0.722], [3.406, 2.167, 11.716], [4.099, 0.066, 6.544], [7.235, 0.205, 13.39], [5.282, 3.826, 4.688], [6.931, 13.277, 4.504], [1.116, 11.997, 6.518], [2.189, 13.545, 3.213], [0.974, 12.031, 14.954], [5.403, 1.059, 3.201], [8.765, 14.941, 1.961], [6.04, 0.237, 9.834], [2.253, 14.585, 9.647], [4.299, 13.439, 12.528], [9.125, 7.596, 12.156], [4.733, 3.388, 8.533], [14.916, 10.6, 3.134], [7.379, 1.295, 6.64], [5.592, 12.961, 0.951]], "Si": [[5.244, 14.556, 14.324], [5.961, 0.197, 5.225], [5.459, 1.321, 7.883], [1.618, 11.704, 2.072], [6.64, 14.322, 2.491], [4.047, 0.104, 10.976]], "Te": [[13.146, 0.881, 2.749], [0.217, 1.125, 0.816], [9.274, 3.253, 9.223], [0.104, 7.334, 11.048], [3.823, 1.305, 0.236], [10.733, 3.313, 6.608], [1.797, 5.333, 5.797], [4.802, 10.771, 9.054], [10.263, 11.045, 6.284], [9.985, 13.417, 8.176], [14.013, 10.317, 11.465], [0.246, 0.561, 6.398], [6.074, 6.748, 2.25], [5.641, 6.96, 7.033], [1.435, 11.387, 10.873], [13.115, 8.481, 14.757], [0.521, 7.616, 13.881], [6.791, 9.713, 4.323], [3.018, 3.774, 3.328], [12.494, 14.343, 6.827], [3.079, 8.673, 5.339], [10.826, 12.23, 3.781], [12.997, 0.968, 9.138], [14.4, 2.545, 4.665], [8.625, 11.912, 14.541], [6.014, 9.171, 13.699], [12.144, 13.399, 1.025], [9.769, 5.64, 0.282], [13.78, 4.315, 14.604], [10.854, 1.617, 14.362], [14.264, 1.538, 12.057], [10.803, 0.108, 4.741], [0.848, 3.425, 8.818], [10.448, 0.647, 10.16], [3.346, 9.727, 13.896], [3.024, 9.114, 10.417], [12.61, 5.291, 7.38], [10.892, 9.625, 2.296], [8.746, 4.766, 5.25], [1.535, 7.436, 2.051], [14.147, 13.842, 12.355], [11.142, 11.898, 13.565], [10.017, 7.298, 3.869], [3.796, 5.297, 14.278], [12.552, 6.053, 3.282], [7.275, 10.908, 10.379], [9.338, 7.877, 8.034], [12.417, 4.781, 12.111], [0.629, 7.091, 7.817], [0.262, 4.844, 2.225], [8.447, 9.494, 0.867], [5.857, 6.606, 10.386], [11.425, 6.579, 9.477], [12.318, 11.714, 9.559], [7.515, 10.524, 6.879], [13.989, 8.396, 6.057], [3.497, 9.968, 1.696], [4.432, 11.048, 4.884], [10.542, 10.347, 11.121], [8.142, 3.578, 11.977], [2.04, 5.296, 10.477]]}}, "structure_relaxed_by_dft": {"cubic_cell_side_angstrom": 15.094, "positions_angstrom": {"Ge": [[10.445, 3.99, 13.428], [14.919, 13.395, 4.797], [1.446, 1.526, 10.564], [8.412, 1.423, 0.066], [0.611, 10.184, 5.445], [12.378, 6.227, 0.642], [3.607, 5.838, 1.807], [7.332, 6.067, 12.479], [4.329, 4.8, 6.53], [14.575, 13.934, 0.123], [5.522, 2.976, 13.954], [7.892, 5.605, 7.65], [6.077, 6.677, 14.605], [7.843, 8.406, 10.242]], "Se": [[7.219, 3.366, 0.682], [3.451, 2.114, 11.719], [4.133, 0.118, 6.519], [7.31, 0.209, 13.389], [5.293, 3.839, 4.592], [7.088, 13.446, 4.511], [0.523, 12.08, 6.831], [2.114, 13.395, 3.591], [1.04, 12.093, 0.124], [5.324, 0.995, 3.128], [8.761, 15.061, 1.914], [6.091, 0.227, 9.785], [2.323, 14.579, 9.661], [4.434, 13.438, 12.501], [9.109, 7.675, 12.178], [4.763, 3.44, 8.512], [14.754, 10.679, 3.251], [7.388, 1.425, 6.593], [5.652, 12.971, 0.905]], "Si": [[5.343, 14.566, 14.317], [5.99, 0.279, 5.192], [5.491, 1.378, 7.871], [1.503, 11.648, 2.302], [6.653, 14.383, 2.442], [4.124, 0.062, 10.966]], "Te": [[13.288, 1.037, 2.88], [0.36, 1.078, 1.005], [9.419, 3.214, 9.303], [0.203, 7.265, 11.091], [3.884, 1.235, 0.151], [10.877, 3.39, 6.614], [1.862, 5.335, 5.744], [4.782, 10.833, 8.914], [10.301, 11.116, 6.24], [9.836, 13.444, 8.159], [14.166, 10.204, 11.584], [0.177, 0.471, 6.636], [6.089, 6.563, 2.178], [5.684, 6.996, 6.901], [1.514, 11.364, 11.293], [13.242, 8.566, 14.83], [0.561, 7.686, 13.899], [6.703, 9.848, 4.41], [3.025, 3.712, 3.259], [12.272, 14.236, 6.861], [3.046, 9.29, 5.229], [10.928, 12.435, 3.713], [12.934, 0.829, 8.995], [14.653, 2.515, 4.822], [8.738, 11.99, 14.542], [6.067, 9.209, 13.828], [12.148, 13.578, 1.038], [9.856, 5.756, 0.162], [13.901, 4.349, 14.723], [10.908, 1.678, 14.514], [14.351, 1.426, 12.053], [10.798, 0.226, 4.767], [0.838, 3.353, 8.853], [10.289, 0.555, 10.058], [3.454, 9.9, 14.145], [2.996, 9.191, 10.263], [12.621, 5.361, 7.646], [10.95, 9.798, 2.273], [8.962, 4.889, 5.2], [1.479, 7.376, 2.058], [14.339, 13.835, 12.572], [11.252, 12.01, 13.541], [10.135, 7.528, 3.925], [3.843, 5.271, 14.273], [12.573, 6.126, 3.281], [7.158, 10.954, 10.38], [9.374, 7.94, 8.071], [12.547, 4.738, 12.151], [0.871, 7.041, 7.846], [0.16, 4.743, 2.333], [8.466, 9.624, 0.926], [5.886, 6.653, 10.334], [11.213, 6.463, 9.739], [12.651, 11.253, 9.437], [7.6, 10.537, 6.921], [14.153, 8.24, 6.161], [3.381, 9.821, 1.922], [4.617, 11.63, 4.784], [10.628, 10.477, 11.125], [8.207, 3.597, 12.025], [2.096, 5.186, 10.513]]}}, "run_times": ["melt and quench on a learned NEP in LAMMPS, and an anneal on PET-MAD-S 1.6, 6 runs (100 atoms): 880 to 947 s each on 4 vCPUs (AMD EPYC).", "r²SCAN+rVV10 relaxation in VASP, 6 runs (100 atoms): 1,023 to 2,242 s each on 16 vCPUs (AMD EPYC, Intel Xeon).", "r²SCAN response to a field in VASP, with no result, 3 runs: 132 to 11,059 s each on 16 vCPUs (AMD EPYC, Intel Xeon).", "r²SCAN+rVV10 elastic constants in VASP, 6 runs (100 atoms): 1,090 to 1,569 s each on 16 vCPUs (AMD EPYC, Intel Xeon).", "HSE06 levels in VASP, 4 runs (100 atoms): 172 to 568 s each on 16 vCPUs (AMD EPYC).", "r²SCAN optical spectrum in VASP, 4 runs (100 atoms): 577 to 872 s each on 16 vCPUs (AMD EPYC, Intel Xeon).", "r²SCAN response to a field in VASP (100 atoms): 2,396 s on 16 vCPUs (Intel Xeon).", "r²SCAN+rVV10 force constants in VASP (100 atoms): 777 s on 16 vCPUs (AMD EPYC)."]}